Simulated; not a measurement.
{"formula": "NiIrO4", "space_group": "I4_1md", "property": "Mössbauer parameters", "of": {"nucleus": "193Ir"}, "method": {"name": "r²SCAN", "program": "dft", "known_error": "These runs use the DFT code's usual PAW data, as the ground state did."}, "notes": ["The hyperfine field rests on the calculated magnetic order, leaves out its orbital and dipolar parts, which can be as large, and isn't given as a value. It has hardly been tested at this nucleus, and may be several times off.", "Spin–orbit coupling is left out, which can move the gradients at and beside Ir. In our tests it moved some heavy elements' by next to nothing, and Bi's in Bi₂Se₃ by over half.", "The gradients are those of the magnetic state, whose order, uneven filling of the orbitals or slight distortion can give a site a gradient or an asymmetry that the structure's symmetry forbids.", "The remaining notes are on the crystal's structure and ground state.", "r²SCAN+U can choose the wrong magnetic order, or give one to a crystal that really has none."], "caution": "The crystal's structure or ground state is in some doubt; see the notes after the results.", "structure": {"cell": {"a": 6.277, "c": 6.155}, "sites": [["Ni", "4a", 0, 0, 0], ["Ir", "4a", 0, 0, 0.4867], ["O", "8b", 0, 0.1966, 0.2486], ["O", "8b", 0, 0.1964, 0.736]], "relaxed_in": "r²SCAN+U (U = 2.4 eV on Ni)", "starting_structure": "a calculated one from the Alexandria database"}, "values": {"sites": {"Ir": {"isomer_shift_mm_per_s": 0.19, "quadrupole_splitting_mm_per_s": -3.63, "Vzz_1e21_V_per_m2": -22.9, "asymmetry": 0.4, "Vzz_axis": "along c", "contact_hyperfine_field_T": null}}}, "ground_state": {"method": "r²SCAN+U", "program": "dft", "energy_above_hull_meV_per_atom": 14, "magnetic_order": "ferromagnetic"}, "notes_on_the_results": {"notes": ["The parameters are for atoms at rest. Velocities are for the γ ray of 73 keV. They are calculated without the U, on the structure and in the magnetic order that r²SCAN+U gave. The splitting has the sign of eQVzz, for the ground level's tabulated quadrupole moment Q of +751 mb (Stone, IAEA, INDC(NDS)-0833, 2021).", "At Ir the calculation gives a contact hyperfine field of +11.0 T, counted as positive along the crystal's net spin moment.", "By Löwdin's projections in the DFT code, Ir's d orbitals hold 6.76 electrons, and dxy + dx²−y² − (dxz + dyz)/2 − dz² is −0.15, with z along the axis of Vzz. These counts move charge from anions to cations, so they compare only between sites with like neighbours, and to about 0.03 electron. A positive imbalance makes Vzz more positive, but uneven p orbitals, which aren't counted, often outweigh it.", "The isomer shift is against Ir metal, from the density at the nucleus by a straight line that is fitted to the measured shifts of 7 sites. So few sites make the known error itself unsure, and five of them are complex ions, which we calculated in salts of our own choice.", "The remaining notes are on the crystal's structure and ground state.", "The crystal lies 14 meV per atom above another structure of this formula, one from OQMD in space group Cmmm.", "The electrons with a U may settle in several states, and this is the lowest that a search found in this cell.", "The crystal comes out as a metal with its U, which suits insulators: a U favours moments, and an order of charges or orbitals that would open a gap can be missed."]}, "run_times": {"this_property": ["r²SCAN single point with electric field gradients (12 atoms, 1,536 k-points, spin-polarised): 8.0 min on 4 vCPUs (Intel Xeon).", "r²SCAN single point with electric field gradients on a coarser k-mesh as a check (12 atoms, 9×9×9 k-mesh, spin-polarised): 2.0 min on 4 vCPUs (Intel Xeon).", "r²SCAN single point (12 atoms, 72 k-points, spin-polarised): 15 s on 4 vCPUs (AMD EPYC).", "r²SCAN single point, 2 runs (12 atoms, 9×9×9 k-mesh, spin-polarised): 26 to 42 s each on 16 vCPUs (AMD EPYC).", "Together these used 59 vCPU-minutes."]}}